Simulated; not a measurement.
{"formula": "CuAlSnSe4", "space_group": "I-4", "property": "point defect", "of": {"defect": "Al vacancy"}, "method": {"name": "HSE06 supercell at one k-point, with the atoms held where r²SCAN+rVV10 left them after a search in PBEsol, and corrected for its size", "program": "VASP 6.6.1, with our DFT code for the band gap and the permittivities, and pydefect 0.10.1 for the correction", "known_error": "This sort of defect wasn't checked systematically, but donors' levels deeper than 0.1 eV were 0.3 eV from measured ones on average, and anion vacancies' 0.5 eV; it binds localised holes less deeply than our study in r²SCAN, by up to 2 eV in the widest gaps."}, "notes": ["Charges from +1 to −3 were calculated, in a supercell of 56 atoms whose images lie 11.1 Å apart. There, at one mean-value k-point, away from Γ, VASP relaxed 28 defect structures with PBEsol, and then, with r²SCAN+rVV10, the best at each charge that the defect held. A relaxation stops, often at its first step in the second functional, once it is predicted to gain under 4 meV more in the first or 8 meV in the second, and that gain is counted. One that runs out of steps may have up to 50 meV left. The size correction (after Kumagai and Oba) uses a static permittivity of 10.0 to 11.6 by axis.", "At a charge of −1 or above, the vacancy's holes can bond the anions around it in many ways. So further starting structures brought those anions together, or moved one towards the empty site. The most promising new structures, if any, were also relaxed in r²SCAN+rVV10, and count where it finds them clearly lower. A still lower one isn't ruled out.", "The remaining notes are on the crystal's structure and ground state.", "r²SCAN+rVV10 puts Cu's and Ag's filled d levels too high, so such a compound's gap is typically 0.6 to 1.1 eV too narrow, and can close."], "caution": "Some of these results are doubtful; see the notes after them.", "structure": {"cell": {"a": 5.561, "c": 11.12}, "sites": [["Cu", "2a", 0, 0, 0], ["Al", "2b", 0, 0, 0.5], ["Sn", "2c", 0, 0.5, 0.25], ["Se", "8g", 0.2257, 0.2719, 0.6244]], "relaxed_in": "r²SCAN+rVV10", "starting_structure": "a calculated one from the Materials Project"}, "values": {"host_band_gap_eV": 1.59, "stable_charges": null, "transition_levels": [{"charges": "+1/-1", "above_valence_band_eV": 0.48, "below_conduction_band_eV": 1.11}, {"charges": "-1/-2", "above_valence_band_eV": 1.11, "below_conduction_band_eV": 0.47}, {"charges": "-2/-3", "above_valence_band_eV": null, "below_conduction_band_eV": null}]}, "ground_state": {"method": "r²SCAN+rVV10", "program": "our DFT code", "energy_above_hull_meV_per_atom": 11, "magnetic_order": "none"}, "notes_on_the_results": {"notes": ["VASP then ran HSE06 on six of the defect's structures and on the perfect cell, with the atoms held. Those are the states that were stable in r²SCAN or might become so, and the hybrid hasn't tested any other charge. The valence-band top is the perfect cell's highest level, moved by r²SCAN's step from its k-point to the true top, and the gap of 1.6 eV is HSE06's by our DFT code. These values leave out spin–orbit coupling, which narrows the ground state's gap by 0.04 eV.", "A hybrid can put a charge's structures and spins in another order than r²SCAN+rVV10 does, and tends to favour bonds between anions. So any other one that r²SCAN+rVV10 had relaxed was to be repeated too, if by r²SCAN+rVV10's differences of energy it would come within 0.2 eV of being stable in HSE06, or within 0.8 eV where it has more such bonds than r²SCAN+rVV10's choice. That added five runs, at a charge of +1, 0 and −1. For the charge of −1, a state with one more such bond and no unpaired electron lies 0.12 eV below the first one that HSE06 ran, and takes its place. r²SCAN+rVV10 had put it about as low as its own choice.", "The level (+1/−1) lies 0.48 eV above the valence-band top and 1.11 eV below the conduction-band bottom. It takes more than one electron at once, but there the charge 0 lies 0.06 eV higher, so near that a negative U isn't shown. (−1/−2) lies 1.11 eV above the valence-band top and 0.47 eV below the conduction-band bottom.", "At a charge of −3, its 4 nearest Se (at first 2.40 Å away) move about 0.2 Å inwards. At a charge of −2, with one unpaired electron and 62% of the atoms' spin on two Se, its 4 nearest Se (at first 2.40 Å away) move by up to 0.5 Å inwards. At a charge of −1, its 4 nearest Se (at first 2.40 Å away) move by up to 0.8 Å inwards, and two Se have formed a bond of 2.37 Å. At a charge of +1, one Se atom nearby moves 2.3 Å, into the empty site, and then has 3 Se at 2.46 to 2.62 Å.", "At a charge of +1 it has in effect become Se on Al's site beside a vacancy of Se. No barrier to that change was calculated, so a plain vacancy may persist, with other levels. Only the nearest neighbours are listed, so longer bonds may be left out.", "The study in r²SCAN has these doubts, which the hybrid hasn't tested. With the Fermi level at the valence-band top, Sn on Al's site and a distant vacancy of Sn together cost 2.3 eV less, so there this vacancy may turn into such a pair.", "The charge −2 is stable by only 0.11 eV, which is within this method's error, so it may not be stable at all.", "Separate calculations, on this crystal or similar ones, suggest that, at a charge of +1, 0, −1, −2 or −3, the vacancy may have a lower structure than this search found. So the values that this is estimated to change most aren't given, and others may be off by some tenths of an eV. The other values and notes are for the structures that were found, which may persist behind a barrier that wasn't calculated."]}, "run_times": {"this_property": ["Our DFT code, r²SCAN single point, 2 runs (7 atoms): 9 s (4×4×4 k-mesh) and 14 s (245 k-points) on 4 vCPUs (AMD EPYC).", "Our DFT code, r²SCAN single point with band energies, 2 runs (7 atoms, 128 k-points): 9 s (bands at 3 k-points) and 23 s (bands at 126 k-points) on 4 vCPUs (AMD EPYC).", "Our DFT code, HSE06 single point with band energies (7 atoms, 5×5×5 k-mesh, bands at 2 k-points): 74 s on 16 vCPUs (Intel Xeon).", "Our DFT code, r²SCAN single point with band energies (7 atoms, 128 k-points, bands at 4 k-points): 13 s on 4 vCPUs (Intel Xeon).", "Our DFT code, r²SCAN DFPT Γ-point phonons, permittivity and Born charges with their ground state (7 atoms, 128 k-points, 432-point k-mesh for the density and further k-points of its own for the field's response): 2.2 min on 16 vCPUs (Intel Xeon).", "pydefect, finite-size charge corrections, 45 runs: 1 to 3 s each on 4 vCPUs, summing to 98 s.", "Its runs, timed or not, include those on the perfect crystal, and the semilocal search for the defect's structures."]}}